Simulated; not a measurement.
{"material": "amorphous SiO₂/largely crystalline HfO₂ with an oxide layer of 75% Ca and 25% In", "family": "dipole layers between amorphous silica and largely crystalline hafnia", "design": {"dopant": "In", "codopant": "Ca", "share": 75}, "added_cations_1e14_per_cm2": {"Ca": 5.44, "In": 1.81}, "method": "Learned potentials made this structure. NEP89 quenched the two films, and PET-MAD relaxed them, and then, with every mass set to 25 u, melted the middle of the stack at 5000 K, held it at 3200 K for 4.5 ps, cooled it to 1400 K in 9 ps and then to 100 K, and relaxed it. r²SCAN at 500 eV (PAW, Γ point, dipole correction) then relaxed it for up to 12 steps, towards 0.12 eV/Å. Atoms tagged 0 stayed where the potentials put them, and those tagged 2 moved as one body. The undoped stacks' and crystalline oxides' values were calculated beforehand in the DFT code, with the same PAW files. A threshold shift is the vacuum step of a blank, which is the same stack with a layer of HfO₂, less this stack's.", "check_against_measurements": "This method missed its check: for six elements, differences between mean shifts were 0.32 V off, where 0.25 was allowed and predicting no change gives 0.44. That supports a large change's direction, and not its size. The other quantities are unchecked. No measured shift was compared for Ca. No measured shift was compared for In.", "limits": "There is no silicon channel, gate metal or fixed charge, and the layer was put at the interface by hand. The potentials have no explicit long-range electrostatics. PET-MAD's energies favour large dipoles more than r²SCAN's do, so it probably exaggerates differences between layers. The slab's free faces can set its gap. The melt's height is fixed by an assumed volume for each oxide, which the added thickness mostly repeats.", "note": "This is one small glass. Its step scatters from glass to glass by 0.6 to 1.2 V, depending on the layer, so only the mean of many is a prediction. A state's shares are as the DFT code divides it among the atoms, and another division would give other shares.", "zero_of_the_shifts": "The blank only adds HfO₂ to HfO₂, which should shift nothing, yet its vacuum step lies 0.26 ± 0.05 V from that of the stack with no layer, for an unknown cause. So the zero of these shifts is unsure by about that much, and those from the blank were mostly more negative than the measured ones.", "threshold_shift_of_all_cells_V": {"mean": -0.703, "standard_error": 0.071, "cells": 127, "mean_from_the_stack_with_no_layer": -0.442}, "r2SCAN": {"vacuum_step_hafnia_less_silica_eV": -0.936, "slab_gap_eV": 3.433, "highest_filled_state_shares": {"Si": 0.01, "O": 0.94, "Hf": 0.0, "Ca": 0.02, "In": 0.02}, "lowest_empty_state_shares": {"Si": 0.14, "O": 0.6, "Hf": 0.01, "Ca": 0.04, "In": 0.21}, "threshold_shift_V": -1.086, "largest_force_left_eV_per_angstrom": 0.06, "dopants": {"Ca": {"effective_coordination_number": 4.76, "oxygen_bond_angstrom": 2.334, "share_of_its_oxygens_on_Si": 0.67, "share_of_its_oxygens_on_Hf": 0.28}, "In": {"effective_coordination_number": 3.87, "oxygen_bond_angstrom": 2.059, "share_of_its_oxygens_on_Si": 0.5, "share_of_its_oxygens_on_Hf": 0.38}}, "Si_O_Si_bridges": 40, "oxygens_on_one_Si": 16, "O_O_bonds": 0}, "structure_from_the_learned_potentials": {"cell_angstrom": [10.5, 10.5, 29.0], "elements": "Si O Si O Si O Si Si O O O Si O Si O O O Si O O O O Si O Si O O O O Si O O O O O O Si Si Si Si Si O O O O O Si O O O O O O O O O Si O O O Si Si O O O Si O Si O O Si Si O O Hf Hf O O Hf O Hf O O O O Hf Hf O Hf O Hf O O Hf O O O O O Hf O Hf O O O O Hf O O O O Hf O O Hf O O Hf Hf O O Hf O Hf Hf O Hf O O O Hf O O O Hf O O O O O O Hf Hf O O O Ca O Ca O Ca O O Ca Ca O In Ca In O O", "tags": "01010000111111011111110110011001001011101000011110000010000101001101001012122112212112211222111221112121111122121111221112221212122122122212122211111111111111111", "positions_angstrom": [[3.743, 9.258, 7.431], [5.804, 2.012, 11.19], [0.996, 9.025, 6.589], [3.964, 7.019, 14.249], [5.669, 6.847, 7.597], [3.729, 0.395, 7.644], [1.188, 6.043, 6.27], [9.689, 3.949, 6.038], [7.804, 0.075, 11.096], [1.086, 8.122, 13.065], [7.482, 4.782, 12.327], [10.386, 2.306, 9.506], [1.286, 7.464, 10.421], [4.608, 7.828, 13.038], [6.398, 7.084, 9.022], [5.799, 9.763, 9.742], [1.594, 10.13, 17.723], [7.334, 6.417, 12.457], [0.033, 4.017, 9.81], [9.578, 1.927, 10.836], [5.78, 4.748, 16.278], [3.627, 0.992, 10.585], [3.985, 4.706, 6.391], [9.604, 0.095, 12.902], [2.917, 10.292, 16.687], [5.349, 4.508, 5.465], [6.988, 3.467, 7.299], [8.046, 2.198, 12.85], [1.68, 1.297, 12.386], [10.188, 5.199, 8.704], [9.614, 4.097, 7.666], [1.44, 1.955, 9.796], [8.946, 6.193, 8.989], [3.477, 3.138, 6.63], [3.478, 7.985, 11.838], [4.702, 2.614, 8.711], [6.424, 3.485, 15.563], [7.283, 10.282, 9.535], [4.496, 2.481, 10.361], [4.295, 1.884, 7.327], [7.375, 3.542, 13.36], [2.595, 9.152, 6.282], [4.532, 5.652, 7.642], [8.241, 4.316, 5.333], [0.747, 9.041, 8.2], [3.695, 3.654, 11.07], [1.977, 7.304, 11.966], [8.24, 8.943, 9.125], [5.744, 6.707, 12.473], [8.18, 1.117, 6.295], [0.695, 7.567, 5.923], [9.844, 1.242, 8.304], [0.072, 10.287, 6.101], [0.232, 5.026, 5.452], [1.503, 9.924, 10.506], [2.716, 5.594, 5.866], [6.854, 4.629, 6.148], [5.634, 1.477, 6.514], [7.288, 1.22, 8.706], [5.842, 3.329, 13.973], [9.772, 1.103, 6.653], [8.787, 1.072, 11.962], [5.046, 8.304, 7.094], [3.22, 8.6, 8.824], [7.978, 7.19, 11.121], [7.904, 7.367, 9.494], [6.85, 6.189, 6.657], [1.723, 8.71, 9.461], [0.929, 5.877, 7.881], [10.278, 2.436, 5.854], [2.029, 0.883, 10.907], [7.044, 1.832, 7.21], [6.946, 1.6, 19.269], [3.044, 3.121, 21.654], [5.304, 1.285, 17.913], [1.795, 6.613, 23.241], [5.898, 4.868, 23.664], [1.718, 4.852, 19.717], [2.738, 10.114, 19.603], [0.649, 4.864, 23.667], [1.796, 3.115, 23.24], [1.649, 1.376, 19.603], [8.293, 3.115, 21.655], [4.206, 1.22, 19.854], [2.482, 3.688, 14.055], [9.707, 8.363, 22.136], [7.045, 3.116, 23.241], [7.926, 3.926, 14.891], [2.913, 3.123, 19.484], [0.651, 8.364, 23.661], [4.458, 8.367, 22.136], [5.572, 10.117, 21.851], [4.203, 4.961, 20.009], [5.378, 5.099, 18.223], [1.636, 3.21, 17.838], [0.651, 1.366, 23.663], [8.292, 6.619, 21.654], [9.413, 1.35, 20.02], [6.701, 6.797, 17.978], [5.52, 8.347, 18.505], [3.092, 4.869, 23.613], [8.105, 6.641, 19.528], [0.321, 6.612, 21.851], [4.515, 3.214, 18.214], [3.566, 1.263, 16.63], [4.181, 8.408, 20.055], [8.047, 10.2, 19.466], [9.411, 8.321, 19.881], [0.323, 3.116, 21.85], [3.042, 10.115, 21.653], [8.249, 6.992, 13.627], [9.708, 4.864, 22.137], [1.459, 6.665, 17.929], [9.47, 4.914, 20.003], [0.227, 1.386, 18.048], [1.626, 8.434, 19.686], [8.342, 1.369, 23.612], [1.794, 10.114, 23.238], [0.135, 8.325, 18.034], [0.538, 1.434, 16.039], [6.392, 2.159, 16.443], [9.708, 1.366, 22.137], [5.9, 1.366, 23.666], [7.044, 6.616, 23.239], [8.247, 3.102, 19.581], [3.093, 8.366, 23.611], [2.741, 6.658, 19.541], [3.092, 1.368, 23.606], [6.932, 8.418, 19.92], [8.339, 4.867, 23.609], [4.458, 4.867, 22.137], [9.527, 3.116, 18.04], [8.343, 8.366, 23.613], [8.292, 10.117, 21.655], [0.305, 4.904, 18.195], [5.572, 3.116, 21.852], [3.043, 6.616, 21.654], [5.901, 8.369, 23.663], [6.988, 4.708, 19.375], [0.319, 10.115, 21.851], [9.387, 6.53, 17.974], [4.46, 1.366, 22.135], [7.046, 10.116, 23.242], [5.572, 6.618, 21.849], [5.326, 9.275, 13.155], [4.002, 9.728, 17.864], [1.929, 7.22, 15.265], [9.498, 10.19, 18.049], [0.979, 10.499, 14.182], [0.36, 4.962, 16.133], [1.59, 3.641, 11.957], [2.038, 5.764, 12.307], [4.153, 6.729, 18.057], [9.509, 8.468, 12.388], [9.053, 6.299, 15.676], [6.534, 10.03, 17.968], [1.525, 3.221, 15.689], [4.108, 4.832, 13.158], [5.328, 0.029, 11.6], [10.467, 8.122, 16.083], [2.644, 9.45, 15.393]]}, "structure_after_r2SCAN": {"cell_angstrom": [10.5, 10.5, 29.0], "elements": "Si O Si O Si O Si Si O O O Si O Si O O O Si O O O O Si O Si O O O O Si O O O O O O Si Si Si Si Si O O O O O Si O O O O O O O O O Si O O O Si Si O O O Si O Si O O Si Si O O Hf Hf O O Hf O Hf O O O O Hf Hf O Hf O Hf O O Hf O O O O O Hf O Hf O O O O Hf O O O O Hf O O Hf O O Hf Hf O O Hf O Hf Hf O Hf O O O Hf O O O Hf O O O O O O Hf Hf O O O Ca O Ca O Ca O O Ca Ca O In Ca In O O", "tags": "01010000111111011111110110011001001011101000011110000010000101001101001012122112212112211222111221112121111122121111221112221212122122122212122211111111111111111", "positions_angstrom": [[3.743, 9.258, 7.431], [5.824, 2.055, 11.169], [0.996, 9.025, 6.589], [4.052, 7.137, 14.214], [5.669, 6.847, 7.597], [3.729, 0.395, 7.644], [1.188, 6.043, 6.27], [9.689, 3.949, 6.038], [7.903, 0.095, 11.043], [1.192, 8.153, 13.072], [7.761, 5.017, 12.127], [10.427, 2.328, 9.464], [1.295, 7.552, 10.453], [4.723, 7.914, 13.0], [6.398, 7.084, 9.022], [5.83, 9.768, 9.775], [1.856, 10.886, 17.533], [7.48, 6.628, 12.37], [0.068, 4.037, 9.797], [9.652, 1.95, 10.8], [6.532, 5.373, 16.186], [3.639, 1.028, 10.601], [3.985, 4.706, 6.391], [9.582, 0.231, 12.942], [3.19, 10.976, 16.491], [5.349, 4.508, 5.465], [6.988, 3.467, 7.299], [8.035, 2.355, 12.689], [1.615, 1.417, 12.32], [10.188, 5.199, 8.704], [9.614, 4.097, 7.666], [1.492, 1.985, 9.692], [8.946, 6.193, 8.989], [3.477, 3.138, 6.63], [3.575, 8.082, 11.809], [4.702, 2.614, 8.711], [6.906, 4.023, 15.437], [7.306, 10.288, 9.515], [4.512, 2.51, 10.35], [4.295, 1.884, 7.327], [7.618, 3.804, 13.187], [2.595, 9.152, 6.282], [4.532, 5.652, 7.642], [8.241, 4.316, 5.333], [0.747, 9.041, 8.2], [3.732, 3.715, 11.009], [2.079, 7.373, 11.959], [8.227, 8.982, 8.967], [5.87, 6.803, 12.442], [8.18, 1.117, 6.295], [0.695, 7.567, 5.923], [9.844, 1.242, 8.304], [0.072, 10.287, 6.101], [0.232, 5.026, 5.452], [1.492, 9.994, 10.482], [2.716, 5.594, 5.866], [6.854, 4.629, 6.148], [5.634, 1.477, 6.514], [7.288, 1.22, 8.706], [6.129, 3.849, 13.93], [9.772, 1.103, 6.653], [8.806, 1.161, 11.924], [5.046, 8.304, 7.094], [3.22, 8.6, 8.824], [8.05, 7.419, 11.033], [7.922, 7.421, 9.416], [6.85, 6.189, 6.657], [1.732, 8.761, 9.463], [0.929, 5.877, 7.881], [10.278, 2.436, 5.854], [2.03, 0.957, 10.88], [7.044, 1.832, 7.21], [7.215, 2.34, 19.11], [3.334, 3.88, 21.444], [5.556, 1.983, 17.728], [2.085, 7.372, 23.031], [6.189, 5.626, 23.454], [2.014, 5.606, 19.509], [3.015, 10.862, 19.408], [0.939, 5.623, 23.457], [2.086, 3.874, 23.031], [1.939, 2.128, 19.418], [8.584, 3.874, 21.445], [4.484, 1.977, 19.64], [2.618, 3.743, 13.869], [9.997, 9.122, 21.926], [7.336, 3.875, 23.031], [8.368, 4.165, 14.623], [3.211, 3.875, 19.259], [0.941, 9.123, 23.451], [4.748, 9.126, 21.926], [5.863, 10.876, 21.641], [4.502, 5.706, 19.782], [5.714, 5.82, 17.998], [1.891, 3.949, 17.638], [0.941, 2.125, 23.454], [8.583, 7.377, 21.444], [9.696, 2.119, 19.804], [7.012, 7.543, 17.773], [5.81, 9.069, 18.304], [3.382, 5.628, 23.403], [8.386, 7.39, 19.338], [0.611, 7.371, 21.641], [4.804, 3.964, 17.958], [3.854, 1.94, 16.441], [4.466, 9.132, 19.846], [8.296, 10.954, 19.284], [9.699, 9.07, 19.693], [0.614, 3.875, 21.64], [3.332, 10.874, 21.443], [8.391, 7.28, 13.498], [9.998, 5.622, 21.928], [1.753, 7.427, 17.719], [9.763, 5.669, 19.796], [0.461, 2.134, 17.918], [1.91, 9.182, 19.49], [8.633, 2.128, 23.402], [2.084, 10.873, 23.028], [0.408, 9.092, 17.89], [0.611, 2.121, 15.913], [6.76, 2.723, 16.327], [9.998, 2.125, 21.927], [6.19, 2.124, 23.456], [7.334, 7.375, 23.03], [8.496, 3.854, 19.388], [3.383, 9.125, 23.401], [3.061, 7.402, 19.324], [3.382, 2.126, 23.396], [7.211, 9.15, 19.731], [8.63, 5.626, 23.399], [4.748, 5.626, 21.927], [9.786, 3.895, 17.851], [8.633, 9.125, 23.403], [8.582, 10.876, 21.445], [0.58, 5.654, 18.036], [5.862, 3.875, 21.642], [3.333, 7.375, 21.444], [6.191, 9.127, 23.454], [7.262, 5.478, 19.226], [0.609, 10.874, 21.641], [9.69, 7.29, 17.798], [4.75, 2.125, 21.925], [7.336, 10.875, 23.032], [5.862, 7.377, 21.64], [5.447, 9.349, 13.151], [4.255, 10.406, 17.674], [2.15, 7.772, 15.287], [9.754, 10.922, 17.892], [0.845, 10.889, 14.382], [0.624, 5.739, 15.938], [1.63, 3.737, 11.86], [2.192, 5.823, 12.178], [4.459, 7.432, 17.819], [9.738, 8.672, 12.166], [9.273, 7.083, 15.552], [6.794, 10.762, 17.805], [1.568, 3.903, 15.495], [4.2, 4.932, 13.007], [5.352, 0.093, 11.602], [10.693, 8.944, 15.909], [2.87, 10.076, 15.244]]}, "run_times": ["melt and quench of 2 cells with the learned potential PET-MAD, 64 runs (161 atoms): 2,178 to 7,550 s each on 4 vCPUs (AMD EPYC, Intel Xeon).", "r²SCAN relaxation, 127 runs (161 atoms): 115 to 838 s each on 16 vCPUs (AMD EPYC, Intel Xeon).", "HSE06 single point, 4 runs (161 atoms): 594 to 730 s each on 16 vCPUs (AMD EPYC)."]}